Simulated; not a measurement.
{"formula": "Tl3PaV2S6", "space_group": "C2/m", "property": "magnetic ground state among collinear orders", "method": {"name": "r²SCAN", "program": "dft", "known_error": "On insulators without a U in our tests, it told rightly whether a magnet has a net moment or is an antiferromagnet in 124 of 135, missed measured ordered moments by 0.4 μB on average, and gave an order to 9 of 22 that really have none. Its competing phases and elements may have used any of our builds. Put on one zero, their energies agreed within 0.13 meV per atom in nine of ten, but about one magnetic run in fifty ended in another state."}, "notes": ["The moments are spins alone, and a site's is that within a sphere whose radius is about 0.4 of its atom's shortest bond.", "The values with spin–orbit coupling rest on a further run, with no atom moved and the spins started along c. All the others leave it out.", "Few compounds of Pa have been made, so a missing competing phase is likelier than usual."], "caution": "Some of these results are doubtful; see the notes after them.", "structure": {"cell": {"a": 6.449, "b": 11.17, "c": 7.926, "beta": 105.77}, "sites": [["Tl", "2a", 0, 0, 0], ["Tl", "4g", 0, 0.3361, 0], ["Pa", "2d", 0, 0.5, 0.5], ["V", "4h", 0, 0.1671, 0.5], ["S", "4i", 0.2155, 0, 0.6862], ["S", "8j", 0.2363, 0.3268, 0.6896]], "relaxed_in": "r²SCAN", "starting_structure": "a calculated one from the Alexandria database"}, "values": {"magnetic_order": "antiferromagnetic", "kind_of_order_is_decided_in_this_method": true, "net_moment_μB_per_formula_unit": 0.0, "site_moments_μB": {"V": [2.25, -2.25]}, "with_spin_orbit": {"sizes_of_spin_moments_μB": {"V": 2.25}}, "without_it_on_the_same_k_points": {"sizes_of_spin_moments_μB": {"V": 2.25}}, "list_of_orders": [{"order": "spins opposed in 2/3 of the V–V pairs at 3.75 Å and none at 7.88 Å (0.1 μB on Pa)", "energy_meV_per_magnetic_atom": -10.6}, {"order": "spins opposed in 2/3 of the V–V pairs at 3.75 Å and all at 7.88 Å (0.1 μB on Pa)", "energy_meV_per_magnetic_atom": -10.5}, {"order": "the ground state's order (spins opposed in all of the V–V pairs at 3.75 Å and all at 7.88 Å)", "energy_meV_per_magnetic_atom": -10.0}, {"order": "spins opposed in all of the V–V pairs at 3.75 Å and none at 7.88 Å", "energy_meV_per_magnetic_atom": -9.8}, {"order": "parallel spins (0.4 μB on Pa)", "energy_meV_per_magnetic_atom": 0}]}, "ground_state": {"method": "r²SCAN", "program": "dft", "energy_above_hull_meV_per_atom": 1}, "notes_on_the_results": {"notes": ["By their coarse meshes of k-points, the list's energies can be several meV off.", "Spins are opposed in all of the V–V pairs at 3.72 Å and in all at 3.73 Å. The spins form alternating (010) layers, 1.9 to 3.7 Å apart.", "This is the lowest state found from 16 collinear starts. The list's distances and energies, per V, are from rougher runs with fewer k-points, on the structure relaxed from parallel spins. With the two compared states relaxed and with the full k-points, this state lies 16.0 meV per V below parallel spins. The order that is lowest in the list has no final run to set against this one, so the pattern of the opposed spins is in doubt. The list leaves out further states, from −8.3 up. In the list, the state at 0 is a metal.", "Without a U, the gap in r²SCAN of a compound with moments on an open d shell can be several times too narrow."]}}